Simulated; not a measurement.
{"formula": "Ni6MnO8", "space_group": "Fm-3m", "property": "electric field gradients and quadrupole couplings", "method": {"name": "r²SCAN+U (U = 2.4 eV on Ni and 1.7 eV on Mn)", "program": "our DFT code", "known_error": "In our tests on 74 crystals, none a known magnet or with a U, 83 quadrupole couplings lay typically 10% from the measured ones, but small ones can be far off, and in four salts with nearly degenerate d orbitals Fe's Mössbauer splittings were mostly 1.6 to 3 times too large."}, "notes": ["The gradients are for atoms at rest. Vzz is the tensor's principal value of largest size. A coupling is the size of eQVzz/h, for the isotope's tabulated quadrupole moment Q (Stone, IAEA, INDC(NDS)-0833, 2021). A site's number counts its element's sites in the structure's order.", "The gradient at Ni is less sure than the known error says. In our repeats of gradients over 0.3 × 10²¹ V/m² that passed our other checks, our DFT code's and VASP's sizes differed by over a quarter at 17 of 48 sites of Ni and 12 of 44 of Ir, against 4% of all others.", "The remaining notes are on the crystal's structure and ground state.", "In our tests on oxides, the gap in r²SCAN with a U missed measured ones by 0.5 eV on average, and was about as often too wide as too narrow.", "r²SCAN+U can choose the wrong magnetic order, or give one to a crystal that really has none."], "caution": "The crystal's structure or ground state is in some doubt; see the notes after the results.", "structure": {"cell": {"a": 8.333}, "sites": [["Ni", "24d", 0, 0.25, 0.25], ["Mn", "4a", 0, 0, 0], ["O", "8c", 0.25, 0.25, 0.25], ["O", "24e", 0.2287, 0, 0]], "relaxed_in": "r²SCAN+U (U = 2.4 eV on Ni and 1.7 eV on Mn)", "starting_structure": "a measured one from the Crystallography Open Database"}, "values": {"sites": {"Ni": {"Vzz_1e21_V_per_m2": -0.71, "asymmetry": 0.53, "isotope": "61Ni", "quadrupole_coupling_size_MHz": 2.78, "highest_NQR_line_MHz": 1.46}, "Mn": {"Vzz_1e21_V_per_m2": 0.076, "asymmetry": 0.0, "isotope": "55Mn", "quadrupole_coupling_size_MHz": 0.605, "highest_NQR_line_MHz": 0.182}, "O1": {"Vzz_1e21_V_per_m2": -0.32, "asymmetry": 0.0, "Vzz_axis": "along ⟨111⟩", "isotope": "17O", "quadrupole_coupling_size_MHz": 0.195, "highest_NQR_line_MHz": 0.059}, "O2": {"Vzz_1e21_V_per_m2": 0.88, "asymmetry": 0.37, "Vzz_axis": "towards a neighbouring Mn", "isotope": "17O", "quadrupole_coupling_size_MHz": 0.542, "highest_NQR_line_MHz": 0.159}}}, "ground_state": {"method": "r²SCAN+U", "program": "our DFT code", "energy_above_hull_meV_per_atom": 1, "magnetic_order": "ferrimagnetic"}, "notes_on_the_results": {"notes": ["By Löwdin's projections, O1's p orbital along the axis of Vzz holds 1.76 electrons, and the two across it 1.75 each on average; O2's p orbital along the axis of Vzz holds 1.67 electrons, and the two across it 1.75 each on average. These counts move charge from anions to cations, so they compare only between sites with like neighbours, and to about 0.03 electron. So small an imbalance says little about the gradient.", "The structure's symmetry would allow no gradient at O1, but the magnetic order, or a distortion too slight to be shown, breaks that symmetry.", "The gradients are those of the magnetic state, whose order, uneven filling of the orbitals or slight distortion can give a site a gradient or an asymmetry that the structure's symmetry forbids. Where it makes a site's atoms differ, the largest is given. Vzz runs from −0.71 to +0.42 at Ni. An NQR line leaves out the hyperfine field of that order, which would split it.", "The remaining notes are on the crystal's structure and ground state.", "In its magnetic order, a distortion strains the crystal by up to 0.3%, which is averaged out in the structure that is given."]}, "run_times": {"this_property": ["Our DFT code, r²SCAN+U single point with electric field gradients (15 atoms, 7×7×7 k-mesh, spin-polarised): 12 s on 16 vCPUs (AMD EPYC).", "Our DFT code, r²SCAN+U single point (15 atoms, 7×7×7 k-mesh, spin-polarised): 12 s on 16 vCPUs (AMD EPYC).", "Together these used 6.4 vCPU-minutes."]}}